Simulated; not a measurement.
{"formula": "ScFePd6", "space_group": "P4/mmm", "property": "magnetocrystalline anisotropy and orbital moments", "method": {"name": "r²SCAN with spin–orbit coupling, in the projected form, by second variation, summed by tetrahedra", "program": "dft", "known_error": "On 20 ferromagnetic metals in our tests, given their measured structures and orders, it had the measured easy direction for 16 and the anisotropy constant within a factor of two for 10, but another order can reverse its sign. r²SCAN has no unique form for spins that can tilt. On 60 random magnets with small cells, in the DFT code but with smearing, older PAW data and coarser k-meshes, the spin–orbit part in its multicollinear form, which we trust less, differed from the projected form's by a median of 21%, and had the other sign for 6. In the projected form, second variation came within 10% of self-consistent runs for 56 of the 58 of those that had both."}, "notes": ["The anisotropy is for 0 K, and includes the dipolar energy. We haven't tested the orbital moments against measurements.", "An element's sites are numbered as they come in the structure.", "The remaining notes are on the crystal's structure and ground state.", "r²SCAN puts the magnetic metals Cr, Fe and Co too low in energy beside many of their compounds, so one that has been made can seem unstable, most of all where that element is among its competing phases.", "r²SCAN can give a metal moments that are too large, or that the real one lacks, and can choose the wrong order."], "structure": {"cell": {"a": 3.918, "c": 7.84}, "sites": [["Sc", "1a", 0, 0, 0], ["Fe", "1b", 0, 0, 0.5], ["Pd", "1c", 0.5, 0.5, 0], ["Pd", "1d", 0.5, 0.5, 0.5], ["Pd", "4i", 0, 0.5, 0.2589]], "relaxed_in": "r²SCAN", "starting_structure": "a calculated one from the Alexandria database"}, "values": {"anisotropy_constant_MJ_per_m3": -0.24, "anisotropy_energy_meV_per_magnetic_atom": -0.18, "easy_plane_at_right_angles_to": "c", "direction_is_clear_of_the_k_point_error": true, "field_that_turns_it_out_of_the_plane_T": 1.4, "spin_magnetisation_T": 0.43, "orbital_moments_μB": {"spins along c": {"Sc": 0.003, "Fe": 0.06, "Pd1": 0.007, "Pd2": 0.027, "Pd3": 0.021}, "spins along a": {"Sc": 0.0, "Fe": 0.057, "Pd1": 0.008, "Pd2": 0.024, "Pd3": 0.02}}}, "ground_state": {"method": "r²SCAN", "program": "dft", "energy_above_hull_meV_per_atom": 13, "magnetic_order": "ferromagnetic"}, "notes_on_the_results": {"notes": ["Spin–orbit coupling is added to the collinear state by second variation. In r²SCAN the spin moments within atomic spheres are Sc −0.05, Fe 3.60, Pd1 0.09, Pd2 0.25, Pd3 0.20 μB.", "The spins lie in the plane at right angles to c. Along c they cost 0.183 meV per magnetic atom more, so K = −0.243 MJ/m³, to within about 0.047 from the k-points and how they are summed.", "In meV per magnetic atom, the energy along a less that along c is made of −0.141 from spin–orbit coupling in second variation with smearing, +0.006 from removing the smearing and −0.048 from the dipolar fields between the atoms (without a sample's shape). Half the change in each element's spin–orbit energy is Sc −0.001, Fe +0.032, Pd −0.153. That splits what two elements cause together equally between them, and would add up to the first part if second order were exact.", "Orbital moments are means over a site's atoms, projected on orthogonalised (Löwdin) atomic orbitals, in second variation, and positive where parallel to the atom's spin.", "As a magnet it has no easy axis, and so no magnetic hardness.", "The dipolar part is summed over the spin density of the run without spin–orbit coupling. It leaves out each atom's field on itself, taking an atom to be all the points that lie nearest to it.", "In its projected form, r²SCAN sees the spin density only along the direction that is being tested, so a tilt of the spins away from that direction has no exchange field.", "The finest k-mesh has 3,456 points. The directions' energies are summed on it by tetrahedra, which have no smearing but converge more slowly with the k-mesh. The density, the spin and orbital moments and the elements' shares have a Gaussian smearing of 0.1 eV. The PAW data and the cutoff, of 561 eV, are the defaults of the DFT code."]}, "run_times": {"this_property": ["r²SCAN single point (8 atoms, 432 k-points, spin-polarised): 24 s on 4 vCPUs (Intel Xeon).", "NumPy and SciPy, dipolar sum over the spin density: 4 s on 4 vCPUs (Intel Xeon).", "r²SCAN single point with force-theorem magnetic anisotropy, continued from the converged state (8 atoms, 432 k-points, 3,456-point k-mesh for the non-self-consistent bands, spin-polarised): 3.3 min on 4 vCPUs (Intel Xeon).", "Together these used 15 vCPU-minutes."]}}